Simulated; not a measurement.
{"formula": "PtSb2", "space_group": "Pa-3", "property": "each d shell's own U and V, and the gap and moments with them", "method": {"name": "linear response for U and V, starting from the crystal as relaxed in r²SCAN", "program": "dft", "settings": {"element": "Pt"}, "run_in": "PBEsol+U+V", "as_run": ["The DFT code calculated U and V by linear response in PBEsol, without spin and with no atom moved, and repeated that until they were self-consistent."], "by_quantity": ["band gap: PBEsol with its own U and V"], "in_general": "U, the repulsion within a d shell, and V, that with the ligands' p shells, come from their occupations' response to shifted levels, self-consistently in PBEsol, on the ground state's structure and magnetic order. A U belongs to its functional and orbitals, here the 2+ ions'. Gaps missed measured ones by 0.7 eV on average. A 3d oxide's valence top can be falsely O p, as in LiCoO₂. The DFT code calculates the states, their responses and each U and V. Our own scripts take means, gaps and orbitals' shares from its outputs, and the middle of any V that it gives only as a range.", "caveats": ["U and V are calculated, but the orbitals on which they act were chosen here partly for giving gaps nearer to some measured ones, perhaps including this crystal's."]}, "notes": ["The DFT code calculated U and V by linear response in PBEsol, without spin and with no atom moved, and repeated that until they were self-consistent."], "values": {"mean_U_by_linear_response_in_eV": 5.92, "mean_V_to_the_ligands_by_linear_response_in_eV": 0.4, "band_gap_by_PBEsol+U+V_in_eV": 0, "largest_moment_of_an_atom_by_PBEsol+U+V_in_μB": 0, "d_share_of_the_valence-band_top_by_PBEsol+U+V_in_%": null}, "structure": {"cell": {"a": 6.504}, "sites": [["Pt", "4a", 0, 0, 0], ["Sb", "8c", 0.3754, 0.3754, 0.3754]], "relaxed_in": "r²SCAN", "starting_structure": "a measured one from the Crystallography Open Database"}, "notes_on_the_results": {"notes": ["U: Pt 5.92 eV. V: Pt–Sb 0.40 eV at 2.70 Å.", "Raising the d levels of one Pt atom drives electrons out of its shell at 0.250 per eV with the potential held, and at 0.104 once the other electrons have responded. U is roughly the difference of those two rates' reciprocals.", "Occupations of the natural d orbitals, out of 1: Pt, 8.90 electrons, 0.95 × 3, 0.80 × 2 of each spin.", "Band gap: U and V, the same U alone and plain PBEsol all give none.", "Within 0.3 eV of the Fermi level the states are 68% Sb p and 17% Pt d. Here d is counted on the 2+ ions' orbitals.", "The run has no spin, as the ground state has no moments, so its U can't open a Mott gap."]}, "run_times": {"this_calculation": ["PBEsol+U+V self-consistent Hubbard parameters by DFPT with ground states and bands (12 atoms, 4×4×4 k-mesh, 4-point q-mesh): 4.1 min on 32 vCPUs (Intel Xeon)."]}}